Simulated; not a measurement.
{"formula": "Pb2ZrTiO6", "space_group": "Pm", "property": "refractive index and optical absorption", "method": {"name": "r²SCAN by independent particles, moved to HSE06's gap, without excitons, local fields, phonons or spin–orbit coupling", "program": "dft", "known_error": "In our tests on 54 crystals with direct gaps over 1.2 eV, it missed the refractive index measured below the gap by 3% on average, while Abbe numbers were about a quarter too high, and absorption near the edge was often only half the measured."}, "notes": ["If p, d or f levels of Pb form a band edge, spin–orbit coupling mixes them, which can brighten a weak or forbidden transition, though not one that parity forbids.", "The onsets share the error of HSE06's gap. In our tests on 25 oxides of early transition metals to which it gave 2 to 4 eV, HSE06 missed the measured gap, mostly an edge of absorption, by 0.4 eV on average, and was usually too wide.", "The remaining notes are on the crystal's structure and ground state.", "The gap in r²SCAN is typically 20 to 30% too narrow, by our tests.", "With spin–orbit coupling a gap in r²SCAN is usually too narrow, so it needn't be nearer the real one than the gap without."], "caution": "Some of these results are doubtful; see the notes after them.", "structure": {"cell": {"a": 8.503, "b": 7.999, "c": 8.078, "beta": 90.84}, "sites": [["Pb", "2c", 0, 0.2415, 0], ["Pb", "2c", -0.0015, 0.25, 0.4959], ["Pb", "2c", 0.5007, 0.2615, 0.4996], ["Pb", "2c", 0.4985, 0.2661, -0.0042], ["Zr", "1a", 0.2813, 0, 0.2325], ["Zr", "1a", 0.2825, 0, 0.7335], ["Zr", "1a", 0.7782, 0, 0.7344], ["Zr", "1b", 0.7793, 0.5, 0.2343], ["Ti", "1a", 0.7735, 0, 0.2361], ["Ti", "1b", 0.2739, 0.5, 0.2429], ["Ti", "1b", 0.2676, 0.5, 0.74], ["Ti", "1b", 0.7783, 0.5, 0.7367], ["O", "1a", 0.0519, 0, 0.2161], ["O", "1a", 0.0479, 0, 0.7321], ["O", "1a", 0.3282, 0, 0.9813], ["O", "1a", 0.3175, 0, 0.4806], ["O", "1a", 0.5477, 0, 0.7182], ["O", "1a", 0.5648, 0, 0.2332], ["O", "1a", 0.8192, 0, 0.4724], ["O", "1a", 0.8107, 0, 0.9886], ["O", "1b", 0.0629, 0.5, 0.2282], ["O", "1b", 0.0627, 0.5, 0.7277], ["O", "1b", 0.3138, 0.5, 0.9741], ["O", "1b", 0.3119, 0.5, 0.4768], ["O", "1b", 0.549, 0.5, 0.2232], ["O", "1b", 0.5694, 0.5, 0.7229], ["O", "1b", 0.8205, 0.5, 0.4879], ["O", "1b", 0.8152, 0.5, 0.9735], ["O", "2c", 0.3165, 0.2621, 0.7241], ["O", "2c", 0.3152, 0.2611, 0.2226], ["O", "2c", 0.8173, 0.2426, 0.2282], ["O", "2c", 0.817, 0.2589, 0.7246]], "relaxed_in": "r²SCAN", "starting_structure": "a calculated one from the Open Quantum Materials Database"}, "values": {"refractive_index_at_long_wavelengths": 2.35, "electronic_permittivity": 5.54, "refractive_index_at_589_nm": 2.44, "refractive_index_at_589_nm_by_polarisation": {"at 44° from a": 2.41, "along b": 2.45, "at 44° from c": 2.47}, "birefringence_at_long_wavelengths": 0.049, "birefringence_at_589_nm": 0.059, "abbe_number": 22, "onset_of_direct_absorption_at_1_per_μm_eV": 4.1, "onset_above_band_gap_eV": 0.6, "onset_of_direct_absorption_at_10_per_μm_eV": 4.53, "direct_absorption_at_589_nm_per_μm": 0, "efficiency_of_an_ideal_solar_cell_0.5_μm_thick_by_direct_absorption_percent": 0.1}, "measured": ["Measured on PbZr0.5Ti0.5O3 (perovskite, P4mm): electronic permittivity 5.64 (film, spectroscopic ellipsometry).", "Measured on PbZr0.5Ti0.5O3 (alloy, P4mm): refractive index 2.54 (film, ellipsometry at 633 nm)."], "ground_state": {"method": "r²SCAN", "program": "dft", "energy_above_hull_meV_per_atom": 30, "magnetic_order": "none"}, "notes_on_the_results": {"notes": ["Every transition is moved up by 0.73 eV, which makes the least direct gap 3.50 eV, as in HSE06. That is also its band gap.", "The transition across r²SCAN's least direct gap, at Γ, is forbidden or nearly so: its Kane energy 2|p|²/m is under 0.01 eV. The first transition at that point whose mean Kane energy is 1 eV or more lies 0.63 eV higher.", "Direct absorption that is under 1 per μm, but can still matter in a thick piece, begins at the least direct gap of 3.50 eV.", "The polarisations' onsets lie close together: their spread, from where one reaches 1 per μm to where all do, is 0.05 eV.", "Up to 10 eV, the mean ε₂, smoothed by 0.1 eV, has a peak of 9.4 at 7.8 eV.", "Spin–orbit coupling, which is left out, narrows the least direct gap by 0.27 eV, and may move the onsets by as much.", "The remaining notes are on the crystal's structure and ground state.", "The crystal's relaxation moved far from the starting structure.", "Another structure of this formula, one from the Materials Project in space group P4mm, lies 8 meV per atom below the crystal.", "The ground state's band edges weren't searched for again with spin–orbit coupling, so its gap with that may be too wide."]}, "run_times": {"this_property": ["HSE06 single point with band energies (40 atoms, 3×3×3 k-mesh, bands at 5 k-points): 55 s on 32 vCPUs (AMD EPYC).", "r²SCAN single point with independent-particle optics (40 atoms, 36 k-points, 18-point k-mesh for the optics, 334 bands, k·p interpolation between the k-points): 2.1 min on 16 vCPUs (AMD EPYC).", "r²SCAN single point with independent-particle optics (40 atoms, 36 k-points, 1 k-point for the optics, 102 empty bands): 47 s on 16 vCPUs (AMD EPYC).", "Together these used 75 vCPU-minutes."]}}